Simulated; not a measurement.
{"material": "amorphous Zr₀.₇Sr₀.₃O₁.₇ on 4H-SiC", "family": "amorphous insulators on GaN and silicon carbide", "design": {"channel": "4H-SiC", "host": "Zr", "guest": "Sr", "share": 0.3, "nitrogen": 0}, "what": "one periodic stack of amorphous Zr₀.₇Sr₀.₃O₁.₇ and 4H-SiC(0001), with two interfaces", "formula": "Sr10Zr24C120H24O70Si120", "method": "Quenched from the melt with the learned potential PET-MAD, and partly relaxed in r²SCAN with the channel's inner planes held. The barriers use this stack's line-up, HSE06 edges for the channel, and dielectric-dependent PBE0 edges for the vibrating glass. The channel is two mirrored halves, whose backs are capped with hydrogen and face each other across a gap.", "check_against_measurements": {"summary": "Barriers for holes were compared with 18 photoemission values from three groups, mostly of simple oxides on GaN. A change of insulator within one group's values was 0.63 eV off, against 1.03 eV for predicting no change, but among the metal oxides alone it was hardly better than predicting no change. Barriers for electrons failed the same check (1.6 eV off, no better than no change), and oxynitrides, the interface's own dipole and the other properties are unchecked.", "properties": {"barrier for holes": {"bar": "missed, with an error in a change of 0.63 eV, where 0.5 was allowed and predicting no change gives 1.03", "least_change_taken_as_resolved": "0.65 eV"}}, "failed": {"barrier for electrons": "an error in a change of 1.63 eV, against a bar of 0.50 and 1.60 for predicting no change"}}, "known_limit": "Against 12 measured cases on GaN and SiC, ten of this method's conduction edges were within about 0.8 eV, as often high as low. MgO's was about 3 eV too low, and that of an oxide of Al and Ti 1.5 eV too high. So a change in the barrier for electrons between insulators was no better than predicting none.", "caveats": ["By our own rule, a cell is partly crystallised if its cations' strongest Bragg peak is over half a perfect crystal's. Glassy ones have 0.15 to 0.4 of it, and some lie between.", "The hybrid's gaps of these glasses can miss those of real films by about 2 eV either way. Silica's is 9.9 eV against a measured 8.9 (Afanas'ev and Stesmans, 2000), and MgO's barriers on GaN are 2.3 eV for holes and 0.1 for electrons, against a measured 1.2 and 2.8 (Supardan and colleagues, 2019)."], "quench_ps": 13.8, "partly_crystallised": false, "strongest_bragg_peak_of_the_cations": 0.329, "barriers_ev": {"electrons": 0.127, "holes": 2.548}, "r2scan_gap_at_one_k_point_ev": 2.418, "largest_force_left_ev_angstrom": 0.11, "structure_from_learned_potential": {"lattice_angstrom": [[9.228, 5.328, 0.0], [-9.228, 5.328, 0.0], [0.0, 0.0, 45.191]], "sites_fractional": [["Si", 0.0008, 0.4973, 0.6071], ["Si", 0.1639, 0.835, 0.6068], ["Si", 0.9996, 0.0009, 0.606], ["Si", 0.1666, 0.3326, 0.6072], ["Si", 0.3331, 0.6614, 0.6056], ["Si", 0.3325, 0.1646, 0.607], ["Si", 0.5006, 0.498, 0.6066], ["Si", 0.6661, 0.8322, 0.6069], ["Si", 0.4993, 0.9941, 0.606], ["Si", 0.6635, 0.3283, 0.6064], ["Si", 0.836, 0.6699, 0.6074], ["Si", 0.8319, 0.1628, 0.606], ["C", 0.1662, 0.6667, 0.5935], ["C", 0.3333, 0.9987, 0.5929], ["C", 0.1678, 0.1673, 0.5932], ["C", 0.3332, 0.4958, 0.5922], ["C", 0.499, 0.8295, 0.5923], ["C", 0.4991, 0.3313, 0.5927], ["C", 0.667, 0.6654, 0.5934], ["C", 0.832, 0.9977, 0.5923], ["C", 0.6653, 0.1634, 0.5925], ["C", 0.8326, 0.4985, 0.5942], ["C", 0.9994, 0.8339, 0.592], ["C", 0.0001, 0.3312, 0.5927], ["Si", 0.1664, 0.6668, 0.5511], ["Si", 0.3332, 0.9998, 0.5509], ["Si", 0.1671, 0.1671, 0.551], ["Si", 0.3332, 0.4989, 0.5506], ["Si", 0.4999, 0.8327, 0.5506], ["Si", 0.4996, 0.3329, 0.5508], ["Si", 0.6668, 0.6666, 0.5511], ["Si", 0.8329, 0.9994, 0.5507], ["Si", 0.6664, 0.1662, 0.5507], ["Si", 0.8332, 0.4998, 0.5514], ["Si", 0.9997, 0.8333, 0.5506], ["Si", 0.0002, 0.333, 0.5509], ["C", 0.1667, 0.5, 0.5369], ["C", 0.3333, 0.8333, 0.5369], ["C", 0.1667, 1.0, 0.5369], ["C", 0.3333, 0.3333, 0.5369], ["C", 0.5, 0.6667, 0.5369], ["C", 0.5, 0.1667, 0.5369], ["C", 0.6667, 0.5, 0.5369], ["C", 0.8333, 0.8333, 0.5369], ["C", 0.6667, 1.0, 0.5369], ["C", 0.8333, 0.3333, 0.5369], ["C", 0.0, 0.6667, 0.5369], ["C", 0.0, 0.1667, 0.5369], ["Si", 0.1667, 0.5, 0.495], ["Si", 0.3333, 0.8333, 0.495], ["Si", 0.1667, 1.0, 0.495], ["Si", 0.3333, 0.3333, 0.495], ["Si", 0.5, 0.6667, 0.495], ["Si", 0.5, 0.1667, 0.495], ["Si", 0.6667, 0.5, 0.495], ["Si", 0.8333, 0.8333, 0.495], ["Si", 0.6667, 1.0, 0.495], ["Si", 0.8333, 0.3333, 0.495], ["Si", 0.0, 0.6667, 0.495], ["Si", 0.0, 0.1667, 0.495], ["C", 0.1667, 0.6667, 0.481], ["C", 0.3333, 0.0, 0.481], ["C", 0.1667, 0.1667, 0.481], ["C", 0.3333, 0.5, 0.481], ["C", 0.5, 0.8333, 0.481], ["C", 0.5, 0.3333, 0.481], ["C", 0.6667, 0.6667, 0.481], ["C", 0.8333, 0.0, 0.481], ["C", 0.6667, 0.1667, 0.481], ["C", 0.8333, 0.5, 0.481], ["C", 0.0, 0.8333, 0.481], ["C", 0.0, 0.3333, 0.481], ["Si", 0.1667, 0.6667, 0.4392], ["Si", 0.3333, 0.0, 0.4392], ["Si", 0.1667, 0.1667, 0.4392], ["Si", 0.3333, 0.5, 0.4392], ["Si", 0.5, 0.8333, 0.4392], ["Si", 0.5, 0.3333, 0.4392], ["Si", 0.6667, 0.6667, 0.4392], ["Si", 0.8333, 0.0, 0.4392], ["Si", 0.6667, 0.1667, 0.4392], ["Si", 0.8333, 0.5, 0.4392], ["Si", 0.0, 0.8333, 0.4392], ["Si", 0.0, 0.3333, 0.4392], ["C", 1.0, 0.5, 0.4254], ["C", 0.1667, 0.8333, 0.4254], ["C", 0.0, 0.0, 0.4254], ["C", 0.1667, 0.3333, 0.4254], ["C", 0.3333, 0.6667, 0.4254], ["C", 0.3333, 0.1667, 0.4254], ["C", 0.5, 0.5, 0.4254], ["C", 0.6667, 0.8333, 0.4254], ["C", 0.5, 1.0, 0.4254], ["C", 0.6667, 0.3333, 0.4254], ["C", 0.8333, 0.6667, 0.4254], ["C", 0.8333, 0.1667, 0.4254], ["Si", 1.0, 0.5, 0.3835], ["Si", 0.1667, 0.8333, 0.3835], ["Si", 0.0, 0.0, 0.3835], ["Si", 0.1667, 0.3333, 0.3835], ["Si", 0.3333, 0.6667, 0.3835], ["Si", 0.3333, 0.1667, 0.3835], ["Si", 0.5, 0.5, 0.3835], ["Si", 0.6667, 0.8333, 0.3835], ["Si", 0.5, 1.0, 0.3835], ["Si", 0.6667, 0.3333, 0.3835], ["Si", 0.8333, 0.6667, 0.3835], ["Si", 0.8333, 0.1667, 0.3835], ["C", 0.1667, 0.6667, 0.3696], ["C", 0.3333, 0.0, 0.3696], ["C", 0.1667, 0.1667, 0.3696], ["C", 0.3333, 0.5, 0.3696], ["C", 0.5, 0.8333, 0.3696], ["C", 0.5, 0.3333, 0.3696], ["C", 0.6667, 0.6667, 0.3696], ["C", 0.8333, 0.0, 0.3696], ["C", 0.6667, 0.1667, 0.3696], ["C", 0.8333, 0.5, 0.3696], ["C", 0.0, 0.8333, 0.3696], ["C", 0.0, 0.3333, 0.3696], ["H", 0.1667, 0.6667, 0.3459], ["H", 0.3333, 0.0, 0.3459], ["H", 0.1667, 0.1667, 0.3459], ["H", 0.3333, 0.5, 0.3459], ["H", 0.5, 0.8333, 0.3459], ["H", 0.5, 0.3333, 0.3459], ["H", 0.6667, 0.6667, 0.3459], ["H", 0.8333, 0.0, 0.3459], ["H", 0.6667, 0.1667, 0.3459], ["H", 0.8333, 0.5, 0.3459], ["H", 0.0, 0.8333, 0.3459], ["H", 0.0, 0.3333, 0.3459], ["Si", 0.0033, 0.5072, 1.0], ["Si", 0.1712, 0.8401, 0.0007], ["Si", 0.0039, 0.0069, 0.0005], ["Si", 0.1652, 0.3365, 0.0011], ["Si", 0.3302, 0.6657, 0.9982], ["Si", 0.333, 0.1724, 0.0002], ["Si", 0.5016, 0.5033, 0.9997], ["Si", 0.6702, 0.8358, 0.9997], ["Si", 0.504, 0.9987, 0.9991], ["Si", 0.6641, 0.3299, 0.9977], ["Si", 0.8386, 0.6736, 0.9993], ["Si", 0.8375, 0.1745, 0.9982], ["C", 0.1682, 0.6716, 0.0141], ["C", 0.3381, 0.0064, 0.0132], ["C", 0.1674, 0.1709, 0.0145], ["C", 0.3343, 0.5013, 0.0136], ["C", 0.5009, 0.831, 0.0133], ["C", 0.5013, 0.3366, 0.0133], ["C", 0.6694, 0.6689, 0.0131], ["C", 0.8352, 0.0053, 0.0129], ["C", 0.6694, 0.168, 0.0131], ["C", 0.8327, 0.5023, 0.0122], ["C", 0.0027, 0.8387, 0.014], ["C", 0.0009, 0.3389, 0.0139], ["Si", 0.1671, 0.6675, 0.0556], ["Si", 0.3346, 0.0014, 0.0554], ["Si", 0.1668, 0.1673, 0.0561], ["Si", 0.3337, 0.5004, 0.0555], ["Si", 0.5001, 0.8327, 0.0552], ["Si", 0.5004, 0.3338, 0.0554], ["Si", 0.6669, 0.6668, 0.0555], ["Si", 0.8332, 0.0012, 0.0553], ["Si", 0.6674, 0.167, 0.055], ["Si", 0.8329, 0.5002, 0.0549], ["Si", 0.0003, 0.834, 0.0558], ["Si", 0.9998, 0.3342, 0.0557], ["C", 0.1667, 0.5, 0.0695], ["C", 0.3333, 0.8333, 0.0695], ["C", 0.1667, 1.0, 0.0695], ["C", 0.3333, 0.3333, 0.0695], ["C", 0.5, 0.6667, 0.0695], ["C", 0.5, 0.1667, 0.0695], ["C", 0.6667, 0.5, 0.0695], ["C", 0.8333, 0.8333, 0.0695], ["C", 0.6667, 1.0, 0.0695], ["C", 0.8333, 0.3333, 0.0695], ["C", 0.0, 0.6667, 0.0695], ["C", 0.0, 0.1667, 0.0695], ["Si", 0.1667, 0.5, 0.1114], ["Si", 0.3333, 0.8333, 0.1114], ["Si", 0.1667, 1.0, 0.1114], ["Si", 0.3333, 0.3333, 0.1114], ["Si", 0.5, 0.6667, 0.1114], ["Si", 0.5, 0.1667, 0.1114], ["Si", 0.6667, 0.5, 0.1114], ["Si", 0.8333, 0.8333, 0.1114], ["Si", 0.6667, 1.0, 0.1114], ["Si", 0.8333, 0.3333, 0.1114], ["Si", 0.0, 0.6667, 0.1114], ["Si", 0.0, 0.1667, 0.1114], ["C", 0.1667, 0.6667, 0.1254], ["C", 0.3333, 0.0, 0.1254], ["C", 0.1667, 0.1667, 0.1254], ["C", 0.3333, 0.5, 0.1254], ["C", 0.5, 0.8333, 0.1254], ["C", 0.5, 0.3333, 0.1254], ["C", 0.6667, 0.6667, 0.1254], ["C", 0.8333, 0.0, 0.1254], ["C", 0.6667, 0.1667, 0.1254], ["C", 0.8333, 0.5, 0.1254], ["C", 0.0, 0.8333, 0.1254], ["C", 0.0, 0.3333, 0.1254], ["Si", 0.1667, 0.6667, 0.1672], ["Si", 0.3333, 0.0, 0.1672], ["Si", 0.1667, 0.1667, 0.1672], ["Si", 0.3333, 0.5, 0.1672], ["Si", 0.5, 0.8333, 0.1672], ["Si", 0.5, 0.3333, 0.1672], ["Si", 0.6667, 0.6667, 0.1672], ["Si", 0.8333, 0.0, 0.1672], ["Si", 0.6667, 0.1667, 0.1672], ["Si", 0.8333, 0.5, 0.1672], ["Si", 0.0, 0.8333, 0.1672], ["Si", 0.0, 0.3333, 0.1672], ["C", 1.0, 0.5, 0.181], ["C", 0.1667, 0.8333, 0.181], ["C", 0.0, 0.0, 0.181], ["C", 0.1667, 0.3333, 0.181], ["C", 0.3333, 0.6667, 0.181], ["C", 0.3333, 0.1667, 0.181], ["C", 0.5, 0.5, 0.181], ["C", 0.6667, 0.8333, 0.181], ["C", 0.5, 1.0, 0.181], ["C", 0.6667, 0.3333, 0.181], ["C", 0.8333, 0.6667, 0.181], ["C", 0.8333, 0.1667, 0.181], ["Si", 1.0, 0.5, 0.2229], ["Si", 0.1667, 0.8333, 0.2229], ["Si", 0.0, 0.0, 0.2229], ["Si", 0.1667, 0.3333, 0.2229], ["Si", 0.3333, 0.6667, 0.2229], ["Si", 0.3333, 0.1667, 0.2229], ["Si", 0.5, 0.5, 0.2229], ["Si", 0.6667, 0.8333, 0.2229], ["Si", 0.5, 1.0, 0.2229], ["Si", 0.6667, 0.3333, 0.2229], ["Si", 0.8333, 0.6667, 0.2229], ["Si", 0.8333, 0.1667, 0.2229], ["C", 0.1667, 0.6667, 0.2368], ["C", 0.3333, 0.0, 0.2368], ["C", 0.1667, 0.1667, 0.2368], ["C", 0.3333, 0.5, 0.2368], ["C", 0.5, 0.8333, 0.2368], ["C", 0.5, 0.3333, 0.2368], ["C", 0.6667, 0.6667, 0.2368], ["C", 0.8333, 0.0, 0.2368], ["C", 0.6667, 0.1667, 0.2368], ["C", 0.8333, 0.5, 0.2368], ["C", 0.0, 0.8333, 0.2368], ["C", 0.0, 0.3333, 0.2368], ["H", 0.1667, 0.6667, 0.2605], ["H", 0.3333, 0.0, 0.2605], ["H", 0.1667, 0.1667, 0.2605], ["H", 0.3333, 0.5, 0.2605], ["H", 0.5, 0.8333, 0.2605], ["H", 0.5, 0.3333, 0.2605], ["H", 0.6667, 0.6667, 0.2605], ["H", 0.8333, 0.0, 0.2605], ["H", 0.6667, 0.1667, 0.2605], ["H", 0.8333, 0.5, 0.2605], ["H", 0.0, 0.8333, 0.2605], ["H", 0.0, 0.3333, 0.2605], ["O", 0.9859, 0.6938, 0.7003], ["Zr", 0.1311, 0.5785, 0.8146], ["Zr", 0.0059, 0.3562, 0.9349], ["O", 0.2322, 0.7855, 0.8321], ["Sr", 0.2057, 0.7022, 0.676], ["Sr", 0.7724, 0.259, 0.7995], ["O", 0.6887, 0.8332, 0.9629], ["Sr", 0.3081, 0.2091, 0.7341], ["O", 0.1721, 0.8479, 0.9645], ["O", 0.9187, 0.5158, 0.8261], ["O", 0.8753, 0.3564, 0.7485], ["Zr", 0.9999, 0.8643, 0.6712], ["O", 0.4534, 0.3236, 0.9071], ["O", 0.0965, 0.472, 0.856], ["O", 0.7119, 0.2427, 0.8535], ["O", 0.004, 0.0049, 0.6419], ["O", 0.5607, 0.9393, 0.84], ["O", 0.8396, 0.0605, 0.8351], ["O", 0.5481, 0.2557, 0.7051], ["O", 0.6434, 0.3104, 0.643], ["Zr", 0.7137, 0.2133, 0.7222], ["O", 0.4977, 0.5018, 0.9621], ["O", 0.5964, 0.1147, 0.7601], ["Zr", 0.4236, 0.4477, 0.805], ["O", 0.0566, 0.133, 0.7498], ["O", 0.0593, 0.0097, 0.8164], ["O", 0.3344, 0.6436, 0.6413], ["O", 0.3989, 0.0913, 0.8591], ["O", 0.5297, 0.0012, 0.7017], ["Sr", 0.4325, 0.0922, 0.9302], ["O", 0.1404, 0.4493, 0.6993], ["O", 0.8476, 0.6857, 0.6435], ["Sr", 0.8002, 0.6135, 0.7911], ["O", 0.5689, 0.3689, 0.8157], ["O", 0.8524, 0.6944, 0.9625], ["O", 0.0076, 0.4879, 0.6434], ["O", 0.4824, 0.8084, 0.7785], ["O", 0.6339, 0.8458, 0.7318], ["Zr", 0.3791, 0.8826, 0.8662], ["Zr", 0.0968, 0.8103, 0.7366], ["Zr", 0.081, 0.7218, 0.9299], ["O", 0.1535, 0.844, 0.6431], ["O", 0.7036, 0.739, 0.821], ["Zr", 0.3499, 0.498, 0.6705], ["O", 0.0477, 0.3638, 0.7928], ["O", 0.7964, 0.9389, 0.8995], ["O", 0.8617, 0.1993, 0.9617], ["O", 0.7262, 0.4763, 0.8763], ["O", 0.5074, 0.9854, 0.9639], ["O", 0.8282, 0.3609, 0.69], ["Zr", 0.4738, 0.6204, 0.7374], ["O", 0.5603, 0.5515, 0.7686], ["O", 0.6633, 0.8391, 0.6428], ["Zr", 0.0964, 0.4912, 0.7455], ["O", 0.0692, 0.6338, 0.7727], ["O", 0.2743, 0.2603, 0.7901], ["Zr", 0.2901, 0.4996, 0.8679], ["O", 0.2471, 0.7298, 0.7289], ["Zr", 0.3331, 0.3507, 0.9381], ["Zr", 0.4897, 0.1443, 0.6667], ["O", 0.3202, 0.1874, 0.9636], ["Sr", 0.2887, 0.0357, 0.8093], ["Zr", 0.648, 0.8985, 0.6835], ["Sr", 0.9062, 0.8689, 0.8575], ["Zr", 0.4447, 0.9138, 0.7464], ["O", 0.4595, 0.6987, 0.692], ["O", 0.8224, 0.11, 0.7051], ["Zr", 0.7381, 0.0733, 0.8738], ["O", 0.8264, 0.8637, 0.694], ["O", 0.8333, 0.1618, 0.6422], ["Sr", 0.7167, 0.5114, 0.6817], ["O", 0.8146, 0.0199, 0.778], ["O", 0.1476, 0.9744, 0.7053], ["O", 0.3143, 0.6509, 0.963], ["O", 0.4969, 0.4932, 0.6435], ["O", 0.3973, 0.3972, 0.8517], ["O", 0.2056, 0.3942, 0.909], ["O", 0.3197, 0.5539, 0.8214], ["Zr", 0.0357, 0.155, 0.7942], ["O", 0.4311, 0.4547, 0.7081], ["Zr", 0.8631, 0.8776, 0.9369], ["Zr", 0.6564, 0.8841, 0.8082], ["O", 0.3406, 0.1611, 0.6438], ["Zr", 0.8866, 0.4275, 0.869], ["Zr", 0.5345, 0.3124, 0.8599], ["O", 0.1573, 0.3334, 0.9641], ["Zr", 0.965, 0.3171, 0.6707], ["O", 0.2514, 0.8324, 0.9046], ["O", 0.9761, 0.5198, 0.9099], ["O", 0.0072, 0.0154, 0.9637], ["O", 0.2908, 0.9705, 0.7569], ["O", 0.0096, 0.5149, 0.9631], ["O", 0.2849, 0.5095, 0.7572], ["Sr", 0.493, 0.801, 0.9307], ["O", 0.6483, 0.315, 0.9622], ["O", 0.5534, 0.0027, 0.8961], ["O", 0.1683, 0.3415, 0.6445], ["O", 0.919, 0.8135, 0.7533], ["Sr", 0.7046, 0.497, 0.9292], ["O", 0.8875, 0.2558, 0.8965], ["Zr", 0.8663, 0.9606, 0.7367], ["O", 0.9545, 0.7903, 0.9096], ["O", 0.3993, 0.6992, 0.8798], ["O", 0.5017, 0.9902, 0.6427]]}, "structure_after_r2scan": {"lattice_angstrom": [[9.228, 5.328, 0.0], [-9.228, 5.328, 0.0], [0.0, 0.0, 45.191]], "sites_fractional": [["Si", 0.9998, 0.4962, 0.6073], ["Si", 0.1635, 0.8338, 0.6071], ["Si", 0.9986, 0.9994, 0.6062], ["Si", 0.1656, 0.3311, 0.6071], ["Si", 0.3329, 0.6605, 0.6058], ["Si", 0.332, 0.1637, 0.607], ["Si", 0.5004, 0.4971, 0.6064], ["Si", 0.6653, 0.8314, 0.6069], ["Si", 0.4985, 0.9935, 0.6059], ["Si", 0.6629, 0.3275, 0.6063], ["Si", 0.8349, 0.6683, 0.6075], ["Si", 0.8313, 0.1619, 0.6059], ["C", 0.1658, 0.6657, 0.5938], ["C", 0.3325, 0.9977, 0.593], ["C", 0.1668, 0.1658, 0.5933], ["C", 0.3328, 0.4951, 0.5922], ["C", 0.4984, 0.8288, 0.5924], ["C", 0.4986, 0.3305, 0.5927], ["C", 0.6666, 0.6648, 0.5934], ["C", 0.8316, 0.9969, 0.5924], ["C", 0.6649, 0.1628, 0.5925], ["C", 0.8321, 0.4976, 0.5942], ["C", 0.9989, 0.8328, 0.5922], ["C", 0.9994, 0.3306, 0.5927], ["Si", 0.1663, 0.6666, 0.5512], ["Si", 0.3329, 0.9995, 0.551], ["Si", 0.1669, 0.1668, 0.551], ["Si", 0.3331, 0.4987, 0.5507], ["Si", 0.4997, 0.8325, 0.5507], ["Si", 0.4995, 0.3327, 0.5508], ["Si", 0.6667, 0.6665, 0.5512], ["Si", 0.8329, 0.9991, 0.5508], ["Si", 0.6663, 0.1659, 0.5507], ["Si", 0.8331, 0.4996, 0.5514], ["Si", 0.9996, 0.8331, 0.5508], ["Si", 0.0001, 0.3329, 0.5509], ["C", 0.1667, 0.5, 0.5369], ["C", 0.3333, 0.8333, 0.5369], ["C", 0.1667, 1.0, 0.5369], ["C", 0.3333, 0.3333, 0.5369], ["C", 0.5, 0.6667, 0.5369], ["C", 0.5, 0.1667, 0.5369], ["C", 0.6667, 0.5, 0.5369], ["C", 0.8333, 0.8333, 0.5369], ["C", 0.6667, 1.0, 0.5369], ["C", 0.8333, 0.3333, 0.5369], ["C", 0.0, 0.6667, 0.5369], ["C", 0.0, 0.1667, 0.5369], ["Si", 0.1667, 0.5, 0.495], ["Si", 0.3333, 0.8333, 0.495], ["Si", 0.1667, 1.0, 0.495], ["Si", 0.3333, 0.3333, 0.495], ["Si", 0.5, 0.6667, 0.495], ["Si", 0.5, 0.1667, 0.495], ["Si", 0.6667, 0.5, 0.495], ["Si", 0.8333, 0.8333, 0.495], ["Si", 0.6667, 1.0, 0.495], ["Si", 0.8333, 0.3333, 0.495], ["Si", 0.0, 0.6667, 0.495], ["Si", 0.0, 0.1667, 0.495], ["C", 0.1667, 0.6667, 0.481], ["C", 0.3333, 0.0, 0.481], ["C", 0.1667, 0.1667, 0.481], ["C", 0.3333, 0.5, 0.481], ["C", 0.5, 0.8333, 0.481], ["C", 0.5, 0.3333, 0.481], ["C", 0.6667, 0.6667, 0.481], ["C", 0.8333, 0.0, 0.481], ["C", 0.6667, 0.1667, 0.481], ["C", 0.8333, 0.5, 0.481], ["C", 0.0, 0.8333, 0.481], ["C", 0.0, 0.3333, 0.481], ["Si", 0.1667, 0.6667, 0.4392], ["Si", 0.3333, 0.0, 0.4392], ["Si", 0.1667, 0.1667, 0.4392], ["Si", 0.3333, 0.5, 0.4392], ["Si", 0.5, 0.8333, 0.4392], ["Si", 0.5, 0.3333, 0.4392], ["Si", 0.6667, 0.6667, 0.4392], ["Si", 0.8333, 0.0, 0.4392], ["Si", 0.6667, 0.1667, 0.4392], ["Si", 0.8333, 0.5, 0.4392], ["Si", 0.0, 0.8333, 0.4392], ["Si", 0.0, 0.3333, 0.4392], ["C", 1.0, 0.5, 0.4254], ["C", 0.1667, 0.8333, 0.4254], ["C", 0.0, 0.0, 0.4254], ["C", 0.1667, 0.3333, 0.4254], ["C", 0.3333, 0.6667, 0.4254], ["C", 0.3333, 0.1667, 0.4254], ["C", 0.5, 0.5, 0.4254], ["C", 0.6667, 0.8333, 0.4254], ["C", 0.5, 1.0, 0.4254], ["C", 0.6667, 0.3333, 0.4254], ["C", 0.8333, 0.6667, 0.4254], ["C", 0.8333, 0.1667, 0.4254], ["Si", 1.0, 0.5, 0.3835], ["Si", 0.1667, 0.8333, 0.3835], ["Si", 0.0, 0.0, 0.3835], ["Si", 0.1667, 0.3333, 0.3835], ["Si", 0.3333, 0.6667, 0.3835], ["Si", 0.3333, 0.1667, 0.3835], ["Si", 0.5, 0.5, 0.3835], ["Si", 0.6667, 0.8333, 0.3835], ["Si", 0.5, 1.0, 0.3835], ["Si", 0.6667, 0.3333, 0.3835], ["Si", 0.8333, 0.6667, 0.3835], ["Si", 0.8333, 0.1667, 0.3835], ["C", 0.1667, 0.6667, 0.3696], ["C", 0.3333, 0.0, 0.3696], ["C", 0.1667, 0.1667, 0.3696], ["C", 0.3333, 0.5, 0.3696], ["C", 0.5, 0.8333, 0.3696], ["C", 0.5, 0.3333, 0.3696], ["C", 0.6667, 0.6667, 0.3696], ["C", 0.8333, 0.0, 0.3696], ["C", 0.6667, 0.1667, 0.3696], ["C", 0.8333, 0.5, 0.3696], ["C", 0.0, 0.8333, 0.3696], ["C", 0.0, 0.3333, 0.3696], ["H", 0.1667, 0.6667, 0.3459], ["H", 0.3333, 0.0, 0.3459], ["H", 0.1667, 0.1667, 0.3459], ["H", 0.3333, 0.5, 0.3459], ["H", 0.5, 0.8333, 0.3459], ["H", 0.5, 0.3333, 0.3459], ["H", 0.6667, 0.6667, 0.3459], ["H", 0.8333, 0.0, 0.3459], ["H", 0.6667, 0.1667, 0.3459], ["H", 0.8333, 0.5, 0.3459], ["H", 0.0, 0.8333, 0.3459], ["H", 0.0, 0.3333, 0.3459], ["Si", 0.0026, 0.5064, 0.0002], ["Si", 0.1699, 0.8388, 0.0008], ["Si", 0.003, 0.0057, 0.0007], ["Si", 0.1645, 0.3358, 0.0013], ["Si", 0.3297, 0.6652, 0.9985], ["Si", 0.3322, 0.1717, 0.0004], ["Si", 0.5008, 0.5028, 0.9999], ["Si", 0.6693, 0.8353, 0.9999], ["Si", 0.5031, 0.9986, 0.9992], ["Si", 0.6632, 0.3294, 0.998], ["Si", 0.8372, 0.6725, 0.9995], ["Si", 0.8367, 0.1738, 0.9985], ["C", 0.1677, 0.671, 0.0141], ["C", 0.337, 0.0055, 0.0132], ["C", 0.1665, 0.17, 0.0145], ["C", 0.3338, 0.501, 0.0137], ["C", 0.5004, 0.8311, 0.0133], ["C", 0.5007, 0.3361, 0.0134], ["C", 0.6685, 0.6684, 0.0132], ["C", 0.8348, 0.0047, 0.013], ["C", 0.6686, 0.1675, 0.0132], ["C", 0.8321, 0.5016, 0.0122], ["C", 0.0019, 0.8378, 0.014], ["C", 0.0005, 0.3384, 0.0141], ["Si", 0.167, 0.6673, 0.0556], ["Si", 0.3343, 0.0012, 0.0553], ["Si", 0.1666, 0.167, 0.0561], ["Si", 0.3335, 0.5003, 0.0555], ["Si", 0.5, 0.8325, 0.0552], ["Si", 0.5002, 0.3337, 0.0554], ["Si", 0.6666, 0.6665, 0.0555], ["Si", 0.8331, 0.0011, 0.0553], ["Si", 0.6672, 0.1667, 0.0551], ["Si", 0.8328, 0.5, 0.0549], ["Si", 0.0001, 0.8338, 0.0557], ["Si", 0.9997, 0.3342, 0.0558], ["C", 0.1667, 0.5, 0.0695], ["C", 0.3333, 0.8333, 0.0695], ["C", 0.1667, 1.0, 0.0695], ["C", 0.3333, 0.3333, 0.0695], ["C", 0.5, 0.6667, 0.0695], ["C", 0.5, 0.1667, 0.0695], ["C", 0.6667, 0.5, 0.0695], ["C", 0.8333, 0.8333, 0.0695], ["C", 0.6667, 1.0, 0.0695], ["C", 0.8333, 0.3333, 0.0695], ["C", 0.0, 0.6667, 0.0695], ["C", 0.0, 0.1667, 0.0695], ["Si", 0.1667, 0.5, 0.1114], ["Si", 0.3333, 0.8333, 0.1114], ["Si", 0.1667, 1.0, 0.1114], ["Si", 0.3333, 0.3333, 0.1114], ["Si", 0.5, 0.6667, 0.1114], ["Si", 0.5, 0.1667, 0.1114], ["Si", 0.6667, 0.5, 0.1114], ["Si", 0.8333, 0.8333, 0.1114], ["Si", 0.6667, 1.0, 0.1114], ["Si", 0.8333, 0.3333, 0.1114], ["Si", 0.0, 0.6667, 0.1114], ["Si", 0.0, 0.1667, 0.1114], ["C", 0.1667, 0.6667, 0.1254], ["C", 0.3333, 0.0, 0.1254], ["C", 0.1667, 0.1667, 0.1254], ["C", 0.3333, 0.5, 0.1254], ["C", 0.5, 0.8333, 0.1254], ["C", 0.5, 0.3333, 0.1254], ["C", 0.6667, 0.6667, 0.1254], ["C", 0.8333, 0.0, 0.1254], ["C", 0.6667, 0.1667, 0.1254], ["C", 0.8333, 0.5, 0.1254], ["C", 0.0, 0.8333, 0.1254], ["C", 0.0, 0.3333, 0.1254], ["Si", 0.1667, 0.6667, 0.1672], ["Si", 0.3333, 0.0, 0.1672], ["Si", 0.1667, 0.1667, 0.1672], ["Si", 0.3333, 0.5, 0.1672], ["Si", 0.5, 0.8333, 0.1672], ["Si", 0.5, 0.3333, 0.1672], ["Si", 0.6667, 0.6667, 0.1672], ["Si", 0.8333, 0.0, 0.1672], ["Si", 0.6667, 0.1667, 0.1672], ["Si", 0.8333, 0.5, 0.1672], ["Si", 0.0, 0.8333, 0.1672], ["Si", 0.0, 0.3333, 0.1672], ["C", 1.0, 0.5, 0.181], ["C", 0.1667, 0.8333, 0.181], ["C", 0.0, 0.0, 0.181], ["C", 0.1667, 0.3333, 0.181], ["C", 0.3333, 0.6667, 0.181], ["C", 0.3333, 0.1667, 0.181], ["C", 0.5, 0.5, 0.181], ["C", 0.6667, 0.8333, 0.181], ["C", 0.5, 1.0, 0.181], ["C", 0.6667, 0.3333, 0.181], ["C", 0.8333, 0.6667, 0.181], ["C", 0.8333, 0.1667, 0.181], ["Si", 1.0, 0.5, 0.2229], ["Si", 0.1667, 0.8333, 0.2229], ["Si", 0.0, 0.0, 0.2229], ["Si", 0.1667, 0.3333, 0.2229], ["Si", 0.3333, 0.6667, 0.2229], ["Si", 0.3333, 0.1667, 0.2229], ["Si", 0.5, 0.5, 0.2229], ["Si", 0.6667, 0.8333, 0.2229], ["Si", 0.5, 1.0, 0.2229], ["Si", 0.6667, 0.3333, 0.2229], ["Si", 0.8333, 0.6667, 0.2229], ["Si", 0.8333, 0.1667, 0.2229], ["C", 0.1667, 0.6667, 0.2368], ["C", 0.3333, 0.0, 0.2368], ["C", 0.1667, 0.1667, 0.2368], ["C", 0.3333, 0.5, 0.2368], ["C", 0.5, 0.8333, 0.2368], ["C", 0.5, 0.3333, 0.2368], ["C", 0.6667, 0.6667, 0.2368], ["C", 0.8333, 0.0, 0.2368], ["C", 0.6667, 0.1667, 0.2368], ["C", 0.8333, 0.5, 0.2368], ["C", 0.0, 0.8333, 0.2368], ["C", 0.0, 0.3333, 0.2368], ["H", 0.1667, 0.6667, 0.2605], ["H", 0.3333, 0.0, 0.2605], ["H", 0.1667, 0.1667, 0.2605], ["H", 0.3333, 0.5, 0.2605], ["H", 0.5, 0.8333, 0.2605], ["H", 0.5, 0.3333, 0.2605], ["H", 0.6667, 0.6667, 0.2605], ["H", 0.8333, 0.0, 0.2605], ["H", 0.6667, 0.1667, 0.2605], ["H", 0.8333, 0.5, 0.2605], ["H", 0.0, 0.8333, 0.2605], ["H", 0.0, 0.3333, 0.2605], ["O", 0.9849, 0.6881, 0.7003], ["Zr", 0.1268, 0.5748, 0.8148], ["Zr", 0.0036, 0.3546, 0.9352], ["O", 0.2299, 0.7829, 0.832], ["Sr", 0.2052, 0.6985, 0.6761], ["Sr", 0.7679, 0.2544, 0.7998], ["O", 0.6875, 0.8327, 0.963], ["Sr", 0.3017, 0.2037, 0.7343], ["O", 0.1696, 0.8452, 0.9645], ["O", 0.9146, 0.5132, 0.8264], ["O", 0.8703, 0.3485, 0.7489], ["Zr", 0.997, 0.8597, 0.6709], ["O", 0.4505, 0.3228, 0.9071], ["O", 0.0928, 0.4719, 0.8566], ["O", 0.7079, 0.2405, 0.854], ["O", 0.0017, 0.0021, 0.6423], ["O", 0.5596, 0.9362, 0.84], ["O", 0.8389, 0.0625, 0.8344], ["O", 0.5466, 0.2495, 0.7056], ["O", 0.6429, 0.3093, 0.643], ["Zr", 0.7113, 0.205, 0.7223], ["O", 0.4966, 0.5009, 0.9622], ["O", 0.5924, 0.1068, 0.7605], ["Zr", 0.4141, 0.4417, 0.8045], ["O", 0.0502, 0.1276, 0.7503], ["O", 0.0533, 0.0012, 0.8166], ["O", 0.3336, 0.6414, 0.6416], ["O", 0.3964, 0.0881, 0.859], ["O", 0.5267, 0.9934, 0.7022], ["Sr", 0.4328, 0.0927, 0.9301], ["O", 0.1377, 0.4421, 0.6999], ["O", 0.8458, 0.6816, 0.6437], ["Sr", 0.7931, 0.6079, 0.7917], ["O", 0.5618, 0.3644, 0.8157], ["O", 0.8495, 0.6929, 0.9625], ["O", 0.0058, 0.4863, 0.6437], ["O", 0.4768, 0.8001, 0.7784], ["O", 0.6309, 0.838, 0.7322], ["Zr", 0.3775, 0.8799, 0.8662], ["Zr", 0.0922, 0.8019, 0.7368], ["Zr", 0.0795, 0.7201, 0.93], ["O", 0.1531, 0.8415, 0.6435], ["O", 0.698, 0.7346, 0.8217], ["Zr", 0.3492, 0.4935, 0.6699], ["O", 0.0425, 0.3581, 0.7931], ["O", 0.7946, 0.9368, 0.8993], ["O", 0.8614, 0.1983, 0.962], ["O", 0.7213, 0.4743, 0.8763], ["O", 0.505, 0.9851, 0.9639], ["O", 0.8259, 0.3539, 0.6905], ["Zr", 0.4699, 0.6139, 0.7373], ["O", 0.5556, 0.5452, 0.7687], ["O", 0.6614, 0.8364, 0.643], ["Zr", 0.0924, 0.4812, 0.746], ["O", 0.0646, 0.6252, 0.7727], ["O", 0.266, 0.2518, 0.7908], ["Zr", 0.286, 0.4968, 0.8682], ["O", 0.2435, 0.7215, 0.7295], ["Zr", 0.3312, 0.3502, 0.9387], ["Zr", 0.4891, 0.1434, 0.6665], ["O", 0.3207, 0.1874, 0.9637], ["Sr", 0.285, 0.0323, 0.8091], ["Zr", 0.6452, 0.8906, 0.6838], ["Sr", 0.9023, 0.864, 0.8578], ["Zr", 0.4408, 0.9073, 0.7462], ["O", 0.4561, 0.6922, 0.6923], ["O", 0.8186, 0.1003, 0.7053], ["Zr", 0.7366, 0.0715, 0.8737], ["O", 0.8201, 0.8515, 0.6942], ["O", 0.8331, 0.1612, 0.6421], ["Sr", 0.7177, 0.5075, 0.6819], ["O", 0.8097, 0.0092, 0.7779], ["O", 0.1362, 0.9684, 0.7063], ["O", 0.3144, 0.65, 0.9632], ["O", 0.497, 0.4914, 0.6433], ["O", 0.3901, 0.3922, 0.8515], ["O", 0.2022, 0.3921, 0.9092], ["O", 0.3139, 0.5499, 0.8218], ["Zr", 0.0264, 0.1464, 0.7948], ["O", 0.4287, 0.4492, 0.7079], ["Zr", 0.8614, 0.8767, 0.9374], ["Zr", 0.6504, 0.8776, 0.8079], ["O", 0.3404, 0.1607, 0.6438], ["Zr", 0.8822, 0.425, 0.8693], ["Zr", 0.5294, 0.3106, 0.8599], ["O", 0.1565, 0.3324, 0.9644], ["Zr", 0.9643, 0.3146, 0.6704], ["O", 0.2511, 0.8301, 0.9047], ["O", 0.9691, 0.5171, 0.9103], ["O", 0.0068, 0.0137, 0.9638], ["O", 0.2864, 0.9638, 0.7567], ["O", 0.0092, 0.5133, 0.9633], ["O", 0.2817, 0.4995, 0.758], ["Sr", 0.4917, 0.8015, 0.9311], ["O", 0.6474, 0.3144, 0.9625], ["O", 0.5522, 0.001, 0.896], ["O", 0.1665, 0.3388, 0.6444], ["O", 0.9153, 0.8048, 0.7538], ["Sr", 0.7027, 0.4945, 0.9294], ["O", 0.885, 0.2538, 0.8966], ["Zr", 0.8638, 0.9524, 0.7366], ["O", 0.9547, 0.7908, 0.9098], ["O", 0.3986, 0.696, 0.8802], ["O", 0.4998, 0.9898, 0.6427]]}, "definitions": "The barrier for holes is the channel's valence edge less the insulator's, and that for electrons is the insulator's conduction edge less the channel's. By our own rule, the glass's valence edge passes over one filled level for every 20 anions, which in oxides usually puts it 0.2 to 0.7 eV under the highest, and with nitrogen can put it further. Its conduction edge passes over up to as many empty levels that are spread over fewer than ten atoms.", "run_times": ["r²SCAN and HSE06 on the channel's crystal (8 atoms): 8 s on 16 vCPUs (Intel Xeon).", "melt, quench and vibrations of the glass with PET-MAD, 6 runs (100 atoms): 2,258 to 2,387 s each on 4 vCPUs (AMD EPYC).", "r²SCAN relaxation of the glass in the DFT code, 6 runs (100 atoms): 114 to 453 s each on 16 vCPUs (AMD EPYC, Intel Xeon).", "levels of the glass in the DFT code, once with HSE06 and twice with dielectric-dependent PBE0, 6 runs (100 atoms): 224 to 895 s each on 16 vCPUs (AMD EPYC, Intel Xeon).", "melt and quench of the insulator on the channel with PET-MAD, 10 runs (272 atoms): 865 to 20,184 s each on 16 vCPUs (AMD EPYC, Intel Xeon).", "r²SCAN relaxation of the stack in the DFT code, 10 runs (368 atoms): 160 to 778 s each on 16 vCPUs (AMD EPYC, Intel Xeon)."]}